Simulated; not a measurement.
{"formula": "NbMoSi", "space_group": "Pnma", "property": "orbital make-up of the electronic states", "method": {"name": "r²SCAN, with Löwdin's projections of the states", "program": "our DFT code", "known_error": "In our tests on 61 crystals, our DFT code and VASP agreed within 0.05 eV on a centre and 1 point on a share nine times in ten, but another choice of orbitals often changes a share by 10 to 60% of itself, and typically moves a centre by 0.1 eV, or by 0.3 for an early metal's d and 0.7 for a metal's p."}, "notes": ["Our DFT code projects the states on free atoms' orbitals, made orthogonal by Löwdin's method, and our own script averages over energy, so counts and shares are approximate.", "A shell's centre is the mean energy of the middle 80% of its filled states, over all its element's atoms, and its marks are the means around their 10% and 90% points. Its count includes its share of the bonds, so a formally empty shell has one too.", "Energies are from the Fermi level, and states are counted down to −17 eV. A shell may have gaps between its marks, so its centre is a mean and needn't be a level. Weight in a distant band can pull a mark far out, and the centre too.", "Densities of states are of both spins, and are converged to about 5%, except beside narrow peaks and in dips. Those at the Fermi level are averaged over about 0.1 eV, so beside a steep edge they take in its tail.", "The rest of the states lies in shells that aren't named, such as most elements' outer s, or in no orbital, as between the atoms. Most metals' empty p shells aren't projected on, so their neighbours' counts and shares take in part of that weight."], "structure": {"cell": {"a": 6.788, "b": 3.393, "c": 8.066}, "sites": [["Nb", "4c", 0.0389, 0.25, 0.1635], ["Mo", "4c", 0.137, 0.25, 0.5627], ["Si", "4c", 0.2555, 0.25, 0.8593]], "relaxed_in": "r²SCAN", "starting_structure": "a calculated one from the Open Quantum Materials Database"}, "values": {"filled_shells": {"Nb 4d": {"electrons_per_atom": 4.3, "centre_eV": -2.75, "lower_mark_eV": -6.1, "upper_mark_eV": -0.6}, "Mo 4d": {"electrons_per_atom": 5.4, "centre_eV": -2.97, "lower_mark_eV": -5.8, "upper_mark_eV": -0.9}, "Si 3p": {"electrons_per_atom": 2.8, "centre_eV": -4.01, "lower_mark_eV": -5.8, "upper_mark_eV": -1.9}}, "states_at_the_fermi_level_per_eV_per_atom": 0.67, "mean_states_per_eV_per_atom_in_ranges_from_the_fermi_level": {"−1.5 to 0 eV": 0.43, "−0.3 to 0 eV": 0.63, "0 to 0.3 eV": 0.73, "0 to 1.5 eV": 0.72}, "shares_at_the_fermi_level_percent": {"Mo 4d": 47, "Nb 4d": 43, "Si 3p": 5, "the rest": 5}, "states_at_the_fermi_level_per_eV_per_atom_of_its_element": {"Nb 4d": 0.87, "Mo 4d": 0.94, "Si 3p": 0.099}}, "ground_state": {"method": "r²SCAN", "program": "our DFT code", "energy_above_hull_meV_per_atom": 56, "magnetic_order": "none"}, "notes_on_the_results": {"notes": ["Within 1.5 eV of the Fermi level the density of states, per eV and atom and averaged over about 0.1 eV, is highest (1.15) at the upper end of that range. Within 1.5 eV of the Fermi level it is lowest (0.21) at −1.10 eV.", "The remaining notes are on the crystal's structure and ground state.", "The crystal lies 56 meV per atom above another structure of this formula, one from OQMD in space group P-62m."]}, "run_times": {"this_property": ["Our DFT code, r²SCAN single point with density of states (12 atoms, 330 k-points, 1,520-point k-mesh for the density of states): 33 s on 16 vCPUs (Intel Xeon)."]}}